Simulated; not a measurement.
{"formula": "Mn3SbTe3", "space_group": "P6_3/m", "property": "surface energy and work function", "of": {"face": "(1 1 -2 0)", "terminations": ["Mn (out of MnTe), with Te (out of MnTe) at 0.85 Å, Te (out of MnTe) at 1.81 Å, Te at 2.09 Å, Mn (out of MnTe) at 2.67 Å and Mn at 3.13 Å beneath it as cut", "Te (out of MnTe), with Mn (out of MnTe) at 0.83 Å, Mn (out of MnTe) at 1.89 Å, Te at 2.12 Å, Te (out of MnTe) at 2.72 Å and Mn at 3.16 Å beneath it as cut"]}, "method": {"name": "r²SCAN+rVV10 on a slab", "program": "dft", "known_error": "In our r²SCAN tests on four faces of Fe and Ni, work functions were 0.25 to 1.0 eV too low, and Fe's mean surface energy matched measurement; other magnets' are untested."}, "notes": ["The slab was started in the crystal's magnetic order, and no other was tried at the face.", "The surface stress is rough: in our test on one face of a metal, it went from 0.8 to 1.9 N/m with the mesh and the thickness.", "The moments are sizes, for each element's outermost atoms, however deep those lie. Each is within a sphere whose radius is about 0.4 of its atom's shortest bond, so a change in that bond at the face changes the value by that alone.", "The cut isn't flat, but goes round some atoms.", "The cut breaks 5.5 Mn–Sb (2.90 Å) and 5.5 Mn–Te (2.77 Å) bonds per nm², for the two new faces together.", "The slab's two sides differ, so its energy and stress are their means, and any pair of numbers is in the order of the terminations.", "The slab is bare and stoichiometric. A learned potential (PET-OMat) chose its cut and starting positions, from which r²SCAN+rVV10 relaxed it, with its middle held. A reconstruction may have been missed, and no other thickness was tried.", "The values leave out spin–orbit coupling.", "The remaining notes are on the crystal's structure and ground state.", "r²SCAN+rVV10 can give a metal moments that are too large, or that the real one lacks, and can choose the wrong order.", "r²SCAN's large moments on Mn made several metals' volumes over 5% too large in our tests."], "caution": "Some of these results are doubtful; see the notes after them.", "values": {"mean_surface_energy_J_per_m2": 0.48, "work_function_eV": [5.07, 5.06], "mean_tensile_surface_stress_averaged_over_directions_N_per_m": 0.3, "outer_atoms_move_out_from_slab_middle_A": [{"Mn": -1.18}, {"Te": -0.2}], "moment_within_spheres_of_topmost_atoms_μB": [{"Mn": 3.96, "Sb": 0.26}, {"Mn": 3.85, "Sb": 0.18}], "their_moment_within_spheres_in_the_crystal_μB": [{"Mn": 3.95, "Sb": 0.36}, {"Mn": 3.95, "Sb": 0.36}]}, "structure": {"cell": {"a": 10.388, "c": 4.027}, "sites": [["Mn", "6h", 0.4829, 0.1198, 0.25], ["Sb", "2c", "1/3", "2/3", 0.25], ["Te", "6h", 0.3512, 0.2946, 0.25]], "relaxed_in": "r²SCAN+rVV10", "starting_structure": "a calculated one, made by putting other elements into a structure from the Materials Project or the Crystallography Open Database and relaxing it with the learned potential PET-OMat", "slab": {"atoms": 28, "thickness_A": 10.4, "surface_cell": {"a": 4.03, "b": 17.99, "gamma": 90.0}}}, "ground_state": {"method": "r²SCAN+rVV10", "program": "dft", "energy_above_hull_meV_per_atom": 127, "magnetic_order": "antiferromagnetic"}, "notes_on_the_results": {"notes": ["Relaxing forms new Mn–Sb bonds of 2.67 Å in place of severed ones.", "It moves Mn atoms by up to 1.7 Å, so the values are of a face that has rearranged, and may no longer end as it was cut.", "Another cut of this face gives 0.45 J/m².", "The remaining notes are on the crystal's structure and ground state.", "Against the structure on which the magnetic orders were first compared, the lowest one's relaxation strains the crystal by up to 1.7% and shifts atoms by up to 0.12 Å."]}, "run_times": {"this_property": ["The learned potential PET-OMat, first guess at the structure, which DFT may not use (14 atoms): 13 s on 4 vCPUs (AMD EPYC).", "The learned potential PET-OMat, screening and relaxations of candidate slabs, 3 runs (at most 96 atoms): from 32 s (1 face) to 4.1 min (12 faces) on 16 vCPUs, summing to 6.3 min.", "r²SCAN+rVV10 relaxation in a fixed cell, 4 runs (spin-polarised, cell with vacuum, 6 steps): from 1.8 min (42 atoms, 16 k-points) to 5.2 min (28 atoms, 27 k-points) on 16 vCPUs (Intel Xeon), summing to 15 min.", "r²SCAN+rVV10 single point, 7 runs (spin-polarised): from 63 s (14 atoms, 612 k-points) to 3.9 min (28 atoms, 56 k-points, cell with vacuum) on 16 vCPUs (Intel Xeon), summing to 19 min.", "r²SCAN+rVV10 single point with band energies (42 atoms, 36 k-points, bands at 6 k-points, spin-polarised, cell with vacuum): 7.4 min on 16 vCPUs (Intel Xeon).", "Together these used 13 vCPU-hours.", "These runs were for 4 cuts of its faces together."]}}